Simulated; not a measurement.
{"formula": "TaVO5", "space_group": "P2_1/c", "property": "dielectric response", "method": {"name": "r²SCAN perturbation theory, at 0 K", "program": "dft", "known_error": "In our tests against measurements, in r²SCAN, electronic permittivities under 5, in transition metals' compounds, were typically 10% off (4 crystals), and static ones from 20 to 40 were 16% off (20, mostly measured at room temperature)."}, "notes": ["The indices and the reflectance, at normal incidence, hold well below the gap and above the vibrations, and the polarisability is by Clausius and Mossotti's relation. A single permittivity is a mean over directions, and the single index and the reflectance follow from the mean electronic permittivity. The principal indices are listed lowest first, and the birefringence is their spread.", "Tensors have x along a and y in the plane of a and b, and a Born tensor is that of the atom at its site's listed position, with a row for each direction of the field. An element's sites are numbered in the structure's order.", "The listed frequencies are harmonic, at Γ and transverse, with each degenerate set given once. Stability away from Γ wasn't calculated.", "The values leave out spin–orbit coupling.", "The remaining notes are on the crystal's structure and ground state.", "In our tests on thirteen oxides of pentavalent V, the gap in r²SCAN was from 13% narrower than the measured one to 30% wider, and more often wider."], "values": {"static_permittivity": 31.7, "electronic_permittivity": 4.39, "ionic_permittivity": 27.3, "refractive_index": 2.1, "principal_refractive_indices": [2.082, 2.089, 2.119], "birefringence": 0.037, "reflectance_below_the_gap": 0.125, "electronic_polarisability_Å3_per_formula_unit": 14.5, "static_permittivity_tensor": [[25.6, 0, -0.2], [0, 43.8, 0], [-0.2, 0, 25.7]], "electronic_permittivity_tensor": [[4.45, 0, 0.07], [0, 4.36, 0], [0.07, 0, 4.37]], "born_charges_e": [{"site": "Ta1", "mean": 9.17, "tensor": [[9.22, 0.05, -0.37], [-0.03, 9.43, 0.56], [0.03, -0.61, 8.85]]}, {"site": "Ta2", "mean": 9.17, "tensor": [[8.81, 0.37, 0.26], [-0.37, 9.43, 0.46], [-0.12, -0.49, 9.26]]}, {"site": "V1", "mean": 4.97, "tensor": [[5.08, -0.01, -0.04], [0.02, 4.72, -0.24], [0.76, 0.23, 5.11]]}, {"site": "V2", "mean": 4.97, "tensor": [[5.41, -0.12, 0.58], [0.14, 4.72, -0.21], [-0.23, 0.18, 4.78]]}, {"site": "O1", "mean": -3.39, "tensor": [[-1.32, 0.11, -0.05], [0.11, -4.61, 2.97], [-0.12, 3.16, -4.24]]}, {"site": "O2", "mean": -2.64, "tensor": [[-5.79, -0.1, 1.55], [-0.05, -0.83, 0.06], [1.38, 0.01, -1.29]]}, {"site": "O3", "mean": -2.62, "tensor": [[-0.9, 0.32, 0.31], [0.17, -3.96, -2.72], [0.11, -2.55, -2.99]]}, {"site": "O4", "mean": -2.55, "tensor": [[-0.88, -0.29, 0.26], [-0.18, -3.93, 2.58], [0.1, 2.35, -2.83]]}, {"site": "O5", "mean": -2.95, "tensor": [[-6.97, -0.11, -1.15], [-0.05, -0.82, -0.04], [-1.03, 0.03, -1.07]]}, {"site": "O6", "mean": -2.95, "tensor": [[-3.42, 0.1, -3.02], [0.01, -0.82, 0.05], [-3.15, 0.05, -4.61]]}, {"site": "O7", "mean": -2.55, "tensor": [[-2.22, -1.92, 0.84], [-2.18, -3.95, 1.41], [1.02, 1.4, -1.5]]}, {"site": "O8", "mean": -2.61, "tensor": [[-2.3, 2.05, 0.9], [2.27, -3.94, -1.48], [1.09, -1.53, -1.59]]}, {"site": "O9", "mean": -2.63, "tensor": [[-1.12, 0.03, -1.24], [-0.03, -0.83, 0.07], [-1.07, 0.08, -5.94]]}, {"site": "O10", "mean": -3.39, "tensor": [[-3.61, -2.81, 1.18], [-2.64, -4.61, 1.36], [1.24, 1.46, -1.95]]}], "infrared_active_frequencies_cm-1": [38, 53, 56, 64, 93, 95, 96, 101, 122, 126, 140, 146, 155, 156, 159, 162, 171, 173, 183, 185, 190, 192, 194, 217, 218, 224, 225, 226, 235, 247, 249, 251, 267, 268, 271, 275, 293, 300, 302, 303, 304, 316, 319, 320, 325, 330, 334, 372, 380, 391, 392, 394, 398, 398, 401, 409, 414, 420, 423, 434, 435, 627, 629, 697, 699, 728, 731, 731, 741, 784, 790, 790, 798, 971, 973, 974, 975, 1051, 1051, 1060, 1068], "permittivity_that_each_adds": [0.0, 0.03, 0.01, 0.67, 0.01, 0.35, 0.06, 0.03, 10.5, 0.0, 0.94, 0.0, 0.1, 0.05, 0.19, 0.01, 1.04, 2.63, 2.04, 0.21, 0.0, 1.12, 0.02, 0.04, 0.26, 0.0, 0.02, 1.28, 0.04, 0.93, 0.0, 0.02, 0.0, 0.02, 0.15, 0.5, 0.01, 0.0, 0.01, 0.01, 0.01, 0.0, 0.11, 0.0, 0.06, 0.0, 0.0, 0.01, 0.02, 0.0, 0.0, 0.01, 0.0, 0.02, 0.01, 0.02, 0.06, 0.01, 0.09, 0.0, 0.0, 0.09, 0.82, 0.49, 0.59, 0.68, 0.0, 0.0, 0.5, 0.43, 0.0, 0.0, 0.0, 0.0, 0.0, 0.0, 0.0, 0.0, 0.0, 0.0, 0.0], "other_optical_frequencies_cm-1": [39, 43, 48, 56, 57, 64, 68, 79, 84, 88, 89, 89, 95, 101, 103, 125, 133, 134, 137, 147, 148, 169, 187, 187, 192, 208, 212, 215, 218, 229, 229, 233, 240, 244, 252, 254, 256, 267, 294, 306, 307, 309, 332, 344, 344, 345, 346, 354, 359, 361, 367, 374, 375, 380, 382, 387, 388, 390, 398, 401, 403, 420, 420, 431, 631, 631, 709, 709, 723, 757, 757, 764, 776, 781, 786, 788, 792, 962, 962, 964, 1014, 1045, 1053, 1054], "highest_polar_longitudinal_frequency_cm-1": 1070}, "structure": {"cell": {"a": 13.778, "b": 5.53, "c": 13.901, "beta": 120.34}, "sites": [["Ta", "4e", 0.0587, 0.2472, 0.3578], ["Ta", "4e", 0.4413, 0.7486, 0.7991], ["V", "4e", 0.1544, 0.7406, 0.562], ["V", "4e", 0.3457, 0.2424, 0.9076], ["O", "4e", 0.0054, 0.5197, 0.2604], ["O", "4e", 0.0768, 0.7452, 0.1268], ["O", "4e", 0.1194, 0.5251, 0.9724], ["O", "4e", 0.128, 0.0237, 0.9925], ["O", "4e", 0.2045, 0.248, 0.3654], ["O", "4e", 0.2953, 0.7425, 0.1611], ["O", "4e", 0.3749, 0.522, 0.3669], ["O", "4e", 0.378, 0.0234, 0.3509], ["O", "4e", 0.423, 0.2371, 0.5499], ["O", "4e", 0.4971, 0.0192, 0.757]], "relaxed_in": "r²SCAN", "starting_structure": "a calculated one from the Materials Project"}, "ground_state": {"method": "r²SCAN", "program": "dft", "energy_above_hull_meV_per_atom": 0, "magnetic_order": "none"}, "notes_on_the_results": {"notes": ["Of the 27.3 that the ions add to the mean permittivity, 10.5 comes from the vibration at 122 cm⁻¹ (kinetic energy 50% O, 40% Ta and 10% V) and 2.63 from that at 173 cm⁻¹ (72% O and 20% Ta). The lowest vibration that adds 0.1 or more is at 64 cm⁻¹ (61% Ta, 27% O and 12% V), and adds 0.67. The polar vibrations' mean frequency, weighted by what each adds and taken over inverse squares, is 147 cm⁻¹.", "The lowest optical vibration's kinetic energy is 44% Ta, 40% O and 17% V, and the highest one's 90% O.", "The structure's symmetry forbids piezoelectricity."]}, "run_times": {"this_property": ["r²SCAN DFPT Γ-point phonons, permittivity and Born charges with their ground state (56 atoms, 16 k-points, further k-points of its own for the field's response): 8.1 min on 16 vCPUs (AMD EPYC)."]}}